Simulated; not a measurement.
{"formula": "Ca2ZnO3", "space_group": "Cmc2_1", "property": "relaxed structure and formation energy", "method": {"name": "r²SCAN", "program": "dft", "known_error": "On oxides and halides in our tests, it missed measured formation enthalpies by 0.07 eV per atom and volumes by 1% on average. Its competing phases and elements may have used any of our builds. Put on one zero, their energies agreed within 0.13 meV per atom in nine of ten, but about one magnetic run in fifty ended in another state."}, "notes": ["A learned potential took the relaxation's first steps, and DFT finished it. No distortion of lower symmetry was looked for, except any that an order of spins or orbitals brings, so the crystal may be unstable against one.", "The hull is built from a list of measured and predicted phases of these elements, in the same method. Most of those were relaxed by a learned potential and then loosely by DFT, which in a few left the potential's cell as it was.", "A label such as O1 counts that element's sites, in the structure's order.", "The formation energy is relative to fcc Ca, hcp Zn and O₂ molecules.", "The gap in r²SCAN is typically 20 to 30% too narrow, by our tests."], "values": {"formation_energy_eV_per_atom": -2.591, "energy_above_hull_meV_per_atom": 100, "cohesive_energy_eV_per_atom": 4.95, "band_gap_eV": 2.97, "gap_is_direct": false, "least_direct_gap_eV": 3.14, "density_g_per_cm3": 3.65, "volume_Å3_per_atom": 14.67, "magnetic_order": "none", "dimensions_of_bonding": 3, "is_polar": true, "nearest_neighbours_Å": {"Zn–O": 1.94, "Ca–O": 2.2}, "neighbours": {"Ca": "5 O at 2.20 to 2.46 Å [CaO₅ trigonal bipyramid]", "Zn": "4 O (1 at 1.94 and 3 at 2.03 Å) [ZnO₄, with angles of 96, 98, 117 and 119°]", "O1": "2 Zn at 1.94 and 2.03 Å and 2 Ca at 2.20 Å", "O2": "1 Zn at 2.03 Å and 4 Ca (2 at 2.30, 1 at 2.37 and 1 at 2.46 Å)"}, "shortest_distances_of_other_pairs_Å": {"Ca–Zn": 3.08, "Zn–Zn": 3.2, "Ca–Ca": 3.29}, "lowest_mixture_of_other_formulas": [{"formula": "CaO", "space_group": "Fm-3m", "share_of_atoms": 0.667, "formation_energy_eV_per_atom": -3.219, "structure_is_from": "the Materials Project"}, {"formula": "ZnO", "space_group": "P6_3mc", "share_of_atoms": 0.333, "formation_energy_eV_per_atom": -1.636, "structure_is_from": "the Materials Project"}], "energy_above_that_mixture_meV_per_atom": 100}, "structure": {"cell": {"a": 11.246, "b": 6.483, "c": 4.83}, "sites": [["Ca", "8b", 0.1601, 0.1772, 0], ["Zn", "4a", 0, 0.3382, 0.4701], ["O", "4a", 0, 0.3683, 0.051], ["O", "8b", 0.1536, 0.1766, 0.5095]], "relaxed_in": "r²SCAN", "before_relaxation": {"source": "a calculated one from the Alexandria database", "space_group": "Cmc2_1", "cell": {"a": 11.357, "b": 6.552, "c": 4.893}, "sites": [["Ca", "8b", 0.1603, 0.1769, 0], ["Zn", "4a", 0, 0.3376, 0.4711], ["O", "4a", 0, 0.3668, 0.0508], ["O", "8b", 0.1546, 0.1756, 0.5111]]}}, "notes_on_the_results": {"notes": ["Through its 5 O, Ca shares edges with 4 Ca and 1 Zn, and corners with 5 Ca (Ca–O–Ca 110 to 177°) and 4 Zn. Through its 4 O, Zn shares edges with 2 Ca, and corners with 8 Ca and 2 Zn (Zn–O–Zn 107°).", "Another structure of this formula, one built by analogy with a form of Ba₂ZnO₃, in space group C2/c, lies 2 meV per atom below the crystal, which counts as a tie, and its volume is about 9% smaller.", "No moments survive from a start with parallel spins.", "The band gap is indirect, from a point near k = (0.06, 0.43, 0.37) to Γ. The least direct gap lies at Γ. Here k is in the reciprocal axes of the conventional cell."]}, "run_times": {"relaxation_and_ground_state": ["The learned potential PET-MAD, first guess at the structure, which DFT may not use (12 atoms): 15 s on 4 vCPUs (AMD EPYC).", "r²SCAN single point, 2 runs (12 atoms): 17 s (48 k-points, spin-polarised) and 23 s (252 k-points) on 4 vCPUs (AMD EPYC).", "r²SCAN relaxation (12 atoms, 48 k-points, 5 steps): 16 s on 4 vCPUs (AMD EPYC).", "r²SCAN single point with band energies, 2 runs (12 atoms, 48 k-points): 7 s (bands at 14 k-points) and 24 s (bands at 77 k-points) on 4 vCPUs (AMD EPYC).", "Together these used 6.8 vCPU-minutes."]}}